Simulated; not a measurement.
{"material": "amorphous ZrSiO₄", "defect": "electrons trapped by the film itself, singly and as a closed-shell pair", "method": "These results are calculated by density functional theory, in the hybrid HSE06 unless a key names another functional. The film is modelled by 6 periodic cells, with no surface, which were chosen from 8 for a low energy, a wide gap and few dangling bonds. First the learned potential PET-MAD-S 1.6 quenched them from the melt at about 70 K/ps, with springs to keep hot anions from pairing. r²SCAN then aged each by keeping whichever of over 100 local disturbances lowered it, and r²SCAN+rVV10 relaxed it to zero stress. Plain r²SCAN then relaxed its atoms once more. Each site is one cell, with the deepest trap that was found in it at each charge. A pair can lie elsewhere than a single carrier, or switch several bonds, so U needn't be one trap's. Our plane-wave PAW DFT code relaxed each charge at fixed volume and spin, first in r²SCAN (500 eV) from distorted starts and from the neighbouring charges' structures, and then in HSE06 (450 eV) from the best of those, at Γ. Spin–orbit coupling and zero-point motion are left out. Charged cells have Kumagai and Oba's correction, and vertical levels that of Gake et al., both in our own code, with the film's dielectric constants from perturbation theory in r²SCAN, at Γ in one to three of its cells. A carrier that is trapped away from the defect gets a point charge of its own, even in a neutral cell. With a distant carrier the correction is rough, and can be off by more than the error stated below.", "known_error": "In our tests, mostly on vacancies, H and main-group guests in oxides and nitrides, a site's thermodynamic level in HSE06 moved by 0.05 eV in VASP at the same structures (root mean square), by 0.2 in a cell four times as large, and by 0.2 with 60% more starts, which moved a mean of six sites by 0.1. Most hardly moved, and a few by 1 eV or more. Those starts moved HSE06's vertical levels by 0.4 eV, and formation energies in both HSE06 and r²SCAN by 0.2, apart from two sites in Si₃N₄. Where we compared them, HSE06's gaps of such cells lay from about 1.5 eV under measured ones (SiO₂ and AlN) to about 1 over (Nb₂O₅), so whether a level near an edge is in a real film's gap isn't settled.", "check_against_measurements": "In HSE06, eleven vertical levels in amorphous oxides were 0.9 eV from measured absorption, photoemission and detrapping energies (root mean square), which misses our bar of 0.6, though an absorption also has the attraction that these leave out. The error in a change was 1.2 eV, against 2.1 for predicting none. HSE06's thermodynamic levels in two silicate glasses failed against redox potentials in melts: under 80% of pairs were in order, and changes were worse than predicting none. A melt compensates each charge and these cells don't, and the errors follow the defect's charge, by about 1 eV for each unit.", "definitions": "A level is the Fermi level at which two relaxed charges are equal in energy, whatever barrier lies between them. A vertical level keeps the atoms of its first charge, and has no attraction between electron and hole. Each method's edges are its own highest filled and lowest empty levels of the same cell with nothing added. They can be tail states, and they and the film's own traps can lie on the miscoordinated atoms that a fast quench leaves. U is the level at which a charge gains an electron less that at which it loses one. A carrier counts as spread if under about half of it lies in a sphere of 15 atoms' volume. So small a cell can't hold a shallow, hydrogen-like state. A state with no unpaired electron is spin-restricted. Each method has its own state of each charge, which is the lowest that it found, except that one with a spread carrier has to be 0.7 eV lower to count. Charges that weren't tried can be lower, as the film itself can trap further carriers. A bond is any contact within 0.45 Å of the covalent radii's sum that no third atom bridges at over 80°. But two cations, or two anions, that have two N or O neighbours in common count as bonded only if they share a filled orbital near the gap. An atom's spin or share is that in its Voronoi cell. Where a state lists contacts between the film's cations, two that have an N or O neighbour in common appear only if they share a filled orbital near the gap. A real bond can be missing from that list.", "charges_tried": ["0", "−1", "−2"], "site": "6 of 6", "the_host_cells_atoms_by_number_of_bonds_in_r2scan": {"O": {"2": 35, "3": 34, "4": 3}, "Si": {"4": 18}, "Zr": {"5": 2, "6": 10, "7": 6}}, "structure_before_relaxing_made_from_the_r2scan_host": {"lattice_angstrom": [[11.493, 0.127, -0.229], [0.129, 11.53, 0.532], [-0.223, 0.533, 11.874]], "positions_angstrom": {"O1": [0.69, 11.19, 5.48], "O2": [3.76, 3.92, 1.26], "O3": [10.2, 10.14, 3.83], "O4": [6.95, 8.45, 7.84], "O5": [6.27, 6.02, 8.61], "O6": [3.19, 11.39, 8.85], "O7": [3.93, 5.15, 7.48], "O8": [8.71, 8.94, 1.39], "O9": [8.44, 11.08, 5.5], "O10": [2.68, 10.1, 6.4], "O11": [10.08, 3.16, 7.82], "O12": [5.23, 7.72, 4.8], "O13": [10.98, 7.57, 9.25], "O14": [10.46, 5.07, 10.06], "O15": [11.54, 8.64, 5.4], "O16": [4.95, 1.86, 7.53], "O17": [3.82, 9.1, 10.24], "O18": [7.54, 11.36, 7.92], "O19": [10.24, 3.72, 0.63], "O20": [3.02, 7.05, 5.9], "O21": [3.48, 1.28, 5.2], "O22": [6.88, 4.84, 4.14], "O23": [6.75, 7.47, 2.42], "O24": [1.28, 9.05, 11.17], "O25": [6.57, 9.98, 9.75], "O26": [8.97, 4.36, 5.8], "O27": [11.13, 8.78, 13.45], "O28": [5.29, 3.03, 3.14], "O29": [2.55, 6.64, 0.9], "O30": [4.29, 5.33, 4.16], "O31": [8.18, 4.93, 10.75], "O32": [4.55, 6.66, 10.72], "O33": [1.39, 9.73, 3.57], "O34": [9.21, 3.63, 3.26], "O35": [4.28, 10.37, 4.34], "O36": [6.21, 10.03, 1.52], "O37": [0.1, 1.9, 9.8], "O38": [2.37, 0.59, 2.05], "O39": [9.17, 9.41, 8.63], "O40": [11.55, 9.71, 7.76], "O41": [2.96, 7.49, 3.36], "O42": [4.43, 7.83, 7.79], "O43": [8.82, 8.46, 5.57], "O44": [0.95, 11.07, 9.72], "O45": [5.23, 10.45, 7.42], "O46": [7.61, 9.39, 3.67], "O47": [5.19, 3.4, 5.66], "O48": [7.07, 6.38, 6.16], "O49": [8.57, 1.82, 6.14], "O50": [11.35, 6.31, 6.96], "O51": [7.18, 7.32, 10.57], "O52": [2.22, 6.84, 8.62], "O53": [2.78, 11.99, 0.08], "O54": [0.15, 0.36, 0.32], "O55": [9.56, 6.41, 0.81], "O56": [5.38, 3.83, 9.91], "O57": [4.55, 0.02, 10.54], "O58": [10.07, 11.45, 10.59], "O59": [1.4, 2.62, 0.62], "O60": [7.43, 3.57, 7.74], "O61": [6.29, 3.94, 0.83], "O62": [5.07, 1.53, 1.05], "O63": [3.18, 9.65, 1.08], "O64": [9.4, 2.46, 10.74], "O65": [1.08, 3.78, 8.33], "O66": [8.83, 6.71, 8.18], "O67": [0.55, 1.43, 7.18], "O68": [9.76, 8.74, 11.14], "O69": [8.99, 6.11, 3.79], "O70": [1.56, 5.66, 10.85], "O71": [0.67, 4.98, 2.42], "O72": [6.17, 1.0, 5.34], "Si73": [4.84, 1.78, 5.86], "Si74": [0.12, 2.5, 8.3], "Si75": [5.39, 4.18, 4.24], "Si76": [7.24, 8.97, 2.07], "Si77": [8.52, 4.61, 4.3], "Si78": [9.54, 4.05, 10.99], "Si79": [10.55, 1.3, 10.58], "Si80": [7.65, 9.83, 8.53], "Si81": [5.1, 3.08, 1.51], "Si82": [3.36, 6.64, 7.47], "Si83": [7.32, 6.81, 7.65], "Si84": [8.76, 3.23, 6.93], "Si85": [0.22, 9.81, 4.7], "Si86": [9.93, 8.02, 0.87], "Si87": [7.61, 0.58, 5.95], "Si88": [3.86, 6.85, 4.49], "Si89": [8.87, 9.81, 4.64], "Si90": [1.6, 1.04, 0.66], "Zr91": [2.65, 11.39, 4.5], "Zr92": [10.99, 9.79, 9.79], "Zr93": [1.9, 8.35, 1.93], "Zr94": [1.38, 11.11, 7.67], "Zr95": [9.2, 6.89, 10.25], "Zr96": [5.49, 4.02, 8.0], "Zr97": [1.93, 4.5, 0.93], "Zr98": [0.52, 5.55, 8.96], "Zr99": [2.58, 10.75, 10.82], "Zr100": [4.62, 11.22, 1.19], "Zr101": [10.51, 8.03, 7.04], "Zr102": [10.24, 4.96, 2.11], "Zr103": [5.49, 8.12, 9.6], "Zr104": [6.39, 4.79, -0.94], "Zr105": [2.58, 7.43, 10.82], "Zr106": [4.42, 9.31, 6.1], "Zr107": [7.33, 7.28, 4.37], "Zr108": [5.13, 11.56, 9.09]}}, "gap_in_hse06_ev": 5.68, "gap_in_r2scan_ev": 4.44, "levels": [{"charges": "0/−1", "above_valence_edge_in_hse06_ev": 5.12, "below_conduction_edge_in_hse06_ev": 0.56, "above_valence_edge_in_r2scan_ev": 4.21}, {"charges": "−1/−2", "above_valence_edge_in_hse06_ev": 4.63, "below_conduction_edge_in_hse06_ev": 1.05, "above_valence_edge_in_r2scan_ev": 3.85}, {"charges": "0/−2", "above_valence_edge_in_hse06_ev": 4.87, "below_conduction_edge_in_hse06_ev": 0.8, "above_valence_edge_in_r2scan_ev": 4.03}], "vertical_levels": [{"from_charge": "−1", "to_charge": "0", "above_valence_edge_in_hse06_ev": 3.78, "below_conduction_edge_in_hse06_ev": 1.9}, {"from_charge": "−2", "to_charge": "−1", "above_valence_edge_in_hse06_ev": 2.45, "below_conduction_edge_in_hse06_ev": 3.23}], "u_by_charge_in_hse06_ev": {"−1": -0.49}, "states_in_hse06": [{"charge": "0", "unpaired_electrons": 0, "lowest_of_the_charges_tried_at_fermi_levels": "below 4.87 eV", "unpaired_electrons_tried_in_either_method": [0], "starts": {"HSE06": 1, "r²SCAN": 2}, "largest_force_ev_per_angstrom": 0.026}, {"charge": "−1", "unpaired_electrons": 1, "carriers": "bound", "correction_included_in_hse06_ev": 0.15, "atoms_with_most_spin": [{"atom": "Zr107", "spin": 0.47, "bonds": "O at 2.03, O at 2.06, O at 2.17, O at 2.27, O at 2.29, O at 2.41, O at 2.55 Å"}, {"atom": "Zr106", "spin": 0.19, "bonds": "O at 1.96, O at 1.97, O at 2.05, O at 2.14, O at 2.27 Å"}], "other_minima": [{"uncorrected_energy_over_this_in_hse06_ev": 0.21, "unpaired_electrons": 1}, {"uncorrected_energy_over_this_in_hse06_ev": 0.28, "unpaired_electrons": 1}], "unpaired_electrons_tried_in_either_method": [1], "starts": {"HSE06": 6, "r²SCAN": 10}, "largest_force_ev_per_angstrom": 0.013, "relaxed_positions_of_atoms_that_moved_over_0.15_angstrom": {"O12": [4.99, 7.58, 4.83], "O20": [2.83, 6.81, 5.95], "O23": [6.64, 7.62, 2.44], "O30": [4.14, 5.21, 4.16], "O41": [2.74, 7.34, 3.41], "Si77": [8.43, 4.74, 4.28], "Si88": [3.65, 6.7, 4.54], "Zr107": [7.12, 7.43, 4.43]}}, {"charge": "−2", "unpaired_electrons": 0, "carriers": "bound", "lowest_of_the_charges_tried_at_fermi_levels": "above 4.87 eV", "correction_included_in_hse06_ev": 0.62, "shortest_new_or_shortened_unbridged_contacts_between_the_films_cations": ["Si83–Zr103 at 2.63 Å"], "trapped_pairs": [{"what": "a pair of electrons", "mainly_on": [{"atom": "Si83", "share": 0.34, "bonds": "O at 1.62, O at 1.64, O at 1.68, Zr at 2.63 Å"}, {"atom": "Zr103", "share": 0.15, "bonds": "O at 2.04, O at 2.11, O at 2.12, O at 2.15, O at 2.17, O at 2.38, Si at 2.63 Å"}]}], "unpaired_electrons_tried_in_either_method": [0], "starts": {"HSE06": 1, "r²SCAN": 14}, "largest_force_ev_per_angstrom": 0.038, "relaxed_positions_of_atoms_that_moved_over_0.15_angstrom": {"O3": [10.36, 10.2, 3.74], "O4": [6.74, 9.34, 6.43], "O5": [6.24, 5.84, 8.7], "O6": [3.23, 11.25, 8.89], "O9": [8.71, 11.32, 5.38], "O12": [5.1, 7.77, 4.87], "O18": [7.62, 11.44, 7.76], "O20": [2.9, 6.9, 5.92], "O22": [6.86, 4.56, 4.42], "O23": [6.73, 7.65, 2.67], "O25": [6.33, 9.87, 9.1], "O26": [9.08, 4.52, 5.92], "O32": [4.51, 6.52, 10.7], "O34": [9.25, 3.83, 3.42], "O39": [8.98, 9.29, 8.24], "O43": [9.02, 8.61, 5.45], "O45": [5.05, 11.31, 7.03], "O46": [7.7, 9.66, 3.66], "O47": [5.01, 3.26, 5.77], "O48": [7.07, 6.49, 6.27], "O49": [8.76, 1.94, 6.11], "O56": [5.36, 3.67, 9.86], "O66": [8.77, 6.58, 8.27], "O69": [8.75, 6.27, 3.94], "O72": [6.37, 1.26, 5.22], "Si73": [4.89, 1.46, 5.95], "Si75": [5.34, 4.04, 4.39], "Si77": [8.46, 4.76, 4.46], "Si80": [7.48, 9.76, 7.87], "Si83": [7.22, 6.88, 7.83], "Si87": [7.76, 0.73, 5.85], "Si89": [9.01, 9.99, 4.57], "Zr103": [5.56, 7.95, 9.57], "Zr104": [6.32, 4.63, -1.01], "Zr106": [4.66, 9.53, 6.06], "Zr107": [7.26, 7.62, 4.66]}}]}